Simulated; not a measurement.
{"material": "amorphous Zn₀.₉Mg₀.₁O₁ on GaN", "family": "amorphous insulators on GaN and silicon carbide", "design": {"channel": "GaN", "host": "Zn", "guest": "Mg", "share": 0.1, "nitrogen": 0}, "what": "one cell of amorphous Zn₀.₉Mg₀.₁O₁", "formula": "Mg7Zn63O70", "method": "Quenched from the melt with the learned potential PET-MAD, which also gave the vibrations, and relaxed with its cell in r²SCAN (our DFT code). The gap with vibrations is from one snapshot, so its difference from the gap at rest is noisy. A gap is at Γ. It passes over one filled level for every 20 anions, and up to as many empty ones that are spread over fewer than ten atoms. The optical permittivity is from r²SCAN in VASP.", "check_against_measurements": {"summary": "Barriers for holes were compared with 18 photoemission values from three groups, mostly of simple oxides on GaN. A change of insulator within one group's values was 0.63 eV off, against 1.03 eV for predicting no change, but among the metal oxides alone it was hardly better than predicting no change. Barriers for electrons failed the same check (1.6 eV off, no better than no change), and oxynitrides, the interface's own dipole and the other properties are unchecked.", "properties": {"barrier for holes": {"bar": "missed, with an error in a change of 0.63 eV, where 0.5 was allowed and predicting no change gives 1.03", "least_change_taken_as_resolved": "0.65 eV"}}, "failed": {"barrier for electrons": "an error in a change of 1.63 eV, against a bar of 0.50 and 1.60 for predicting no change"}}, "known_limit": "Against 12 measured cases on GaN and SiC, ten of this method's conduction edges were within about 0.8 eV, as often high as low. MgO's was about 3 eV too low, and that of an oxide of Al and Ti 1.5 eV too high. So a change in the barrier for electrons between insulators was no better than predicting none.", "caveats": ["By our own rule, a cell is partly crystallised if its cations' strongest Bragg peak is over half a perfect crystal's. Glassy ones have 0.15 to 0.4 of it, and some lie between.", "The hybrid's gaps of these glasses can miss those of real films by about 2 eV either way. Silica's is 9.9 eV against a measured 8.9 (Afanas'ev and Stesmans, 2000), and MgO's barriers on GaN are 2.3 eV for holes and 0.1 for electrons, against a measured 1.2 and 2.8 (Supardan and colleagues, 2019)."], "quench_ps": 13.8, "partly_crystallised": false, "density_g_cm3": 4.566, "optical_permittivity_zz": 3.724, "gap_ev": {"r2scan": 1.539, "hse06": 2.743, "dielectric_dependent_pbe0": 3.642, "dielectric_dependent_pbe0_with_vibrations": 3.403}, "cations": {"Mg": {"anions_around": 4.429, "median_bond_angstrom": 2.002}, "Zn": {"anions_around": 3.794, "median_bond_angstrom": 1.967}}, "largest_force_left_ev_angstrom": 0.042, "structure_from_learned_potential": {"lattice_angstrom": [[12.552, 0.0, 0.0], [0.0, 12.552, 0.0], [0.0, 0.0, 12.552]], "sites_fractional": [["O", 0.6685, 0.0693, 0.2432], ["Zn", 0.4467, 0.5407, 0.3593], ["O", 0.2649, 0.2321, 0.3358], ["O", 0.8863, 0.2607, 0.272], ["O", 0.4192, 0.8023, 0.1304], ["Zn", 0.6986, 0.3792, 0.5704], ["Zn", 0.0791, 0.5419, 0.8463], ["Zn", 0.4352, 0.7289, 0.4751], ["Zn", 0.6914, 0.9231, 0.1835], ["O", 0.1218, 0.4692, 0.5654], ["Zn", 0.6305, 0.6907, 0.9935], ["Zn", 0.2179, 0.4714, 0.0029], ["O", 0.4854, 0.3875, 0.0059], ["Zn", 0.7281, 0.5614, 0.1807], ["Zn", 0.9401, 0.5008, 0.022], ["O", 0.7936, 0.9774, 0.8377], ["O", 0.9996, 0.9692, 0.1019], ["O", 0.298, 0.2235, 0.9775], ["Mg", 0.3428, 0.9586, 0.4378], ["O", 0.9518, 0.3499, 0.0084], ["Zn", 0.8319, 0.4042, 0.321], ["Mg", 0.7768, 0.863, 0.9417], ["Zn", 0.9647, 0.1647, 0.3881], ["Zn", 0.1256, 0.0429, 0.808], ["O", 0.7087, 0.4355, 0.427], ["O", 0.105, 0.4304, 0.2986], ["Zn", 0.5388, 0.9332, 0.61], ["O", 0.2659, 0.6256, 0.1732], ["O", 0.276, 0.077, 0.773], ["Zn", 0.4492, 0.3757, 0.8667], ["Zn", 0.8894, 0.4407, 0.7381], ["Zn", 0.233, 0.5445, 0.496], ["O", 0.4515, 0.7038, 0.7109], ["O", 0.5006, 0.74, 0.9132], ["O", 0.1351, 0.6703, 0.7947], ["Zn", 0.056, 0.3964, 0.446], ["O", 0.9048, 0.7844, 0.9845], ["O", 0.2066, 0.8612, 0.6826], ["Zn", 0.94, 0.8699, 0.5253], ["O", 0.9215, 0.8206, 0.6732], ["O", 0.6562, 0.8688, 0.0447], ["Zn", 0.1503, 0.9772, 0.6034], ["O", 0.0803, 0.8682, 0.494], ["Zn", 0.3895, 0.6589, 0.0765], ["Zn", 0.3794, 0.3117, 0.0883], ["O", 0.5551, 0.6234, 0.1058], ["Zn", 0.5335, 0.4729, 0.1162], ["Zn", 0.245, 0.4988, 0.2625], ["O", 0.4242, 0.8692, 0.5357], ["Mg", 0.2936, 0.8886, 0.0883], ["Zn", 0.0341, 0.2028, 0.636], ["O", 0.25, 0.861, 0.355], ["O", 0.2506, 0.0286, 0.1478], ["O", 0.1014, 0.176, 0.8846], ["O", 0.7739, 0.6792, 0.4974], ["O", 0.0195, 0.035, 0.315], ["Zn", 0.035, 0.8732, 0.9906], ["O", 0.8222, 0.8393, 0.2287], ["Zn", 0.562, 0.972, 0.3737], ["O", 0.1669, 0.6348, 0.3777], ["Zn", 0.8861, 0.7283, 0.1307], ["O", 0.3861, 0.2783, 0.7725], ["Mg", 0.2413, 0.2435, 0.8285], ["O", 0.2575, 0.3954, 0.1311], ["Zn", 0.2048, 0.7012, 0.9214], ["Zn", 0.7524, 0.0299, 0.4879], ["Zn", 0.9215, 0.96, 0.7571], ["Zn", 0.5347, 0.1453, 0.2523], ["O", 0.9225, 0.5333, 0.8536], ["O", 0.9318, 0.492, 0.4011], ["Zn", 0.6628, 0.9842, 0.7784], ["O", 0.1595, 0.4023, 0.8512], ["O", 0.6784, 0.6526, 0.2907], ["Zn", 0.5045, 0.8652, 0.0129], ["Zn", 0.7495, 0.7821, 0.3619], ["Zn", 0.1716, 0.307, 0.2374], ["O", 0.8004, 0.8891, 0.4783], ["O", 0.0564, 0.243, 0.4795], ["Zn", 0.395, 0.0051, 0.8274], ["Zn", 0.9358, 0.9325, 0.2334], ["O", 0.4318, 0.042, 0.3419], ["Zn", 0.1353, 0.9627, 0.3808], ["O", 0.0488, 0.9161, 0.8443], ["Zn", 0.7689, 0.1646, 0.2952], ["O", 0.1896, 0.2443, 0.6572], ["Zn", 0.4625, 0.3404, 0.6561], ["Zn", 0.0344, 0.5786, 0.3169], ["Zn", 0.5399, 0.1847, 0.5082], ["Zn", 0.1815, 0.7567, 0.4731], ["Zn", 0.8511, 0.658, 0.9045], ["O", 0.0851, 0.2099, 0.1534], ["O", 0.7253, 0.4117, 0.2061], ["O", 0.5211, 0.0056, 0.7485], ["O", 0.6142, 0.854, 0.3046], ["Zn", 0.6174, 0.3738, 0.3121], ["O", 0.5384, 0.2523, 0.3656], ["O", 0.1756, 0.7996, 0.0325], ["O", 0.39, 0.9638, 0.9736], ["O", 0.5235, 0.5919, 0.4952], ["O", 0.819, 0.1506, 0.4405], ["O", 0.6539, 0.848, 0.6772], ["Mg", 0.2157, 0.2082, 0.4884], ["Zn", 0.1375, 0.3895, 0.69], ["O", 0.3182, 0.5929, 0.9522], ["Zn", 0.3313, 0.1656, 0.6622], ["Zn", 0.9462, 0.2836, 0.1383], ["Zn", 0.4174, 0.62, 0.84], ["Zn", 0.4854, 0.5717, 0.6348], ["Zn", 0.8518, 0.5488, 0.5147], ["O", 0.595, 0.2869, 0.611], ["O", 0.0885, 0.561, 0.0108], ["Zn", 0.2817, 0.7279, 0.2874], ["O", 0.9833, 0.3225, 0.7284], ["Zn", 0.3921, 0.3156, 0.3813], ["O", 0.6004, 0.0404, 0.5092], ["O", 0.2241, 0.0493, 0.4889], ["O", 0.7169, 0.725, 0.8732], ["O", 0.0058, 0.6833, 0.212], ["Zn", 0.3296, 0.7834, 0.6583], ["O", 0.0256, 0.0521, 0.6706], ["O", 0.7946, 0.475, 0.6328], ["O", 0.2984, 0.6785, 0.5438], ["Zn", 0.1239, 0.6716, 0.1198], ["O", 0.4654, 0.4841, 0.7528], ["Zn", 0.1006, 0.0551, 0.1711], ["Mg", 0.0744, 0.7986, 0.739], ["Mg", 0.5411, 0.734, 0.232], ["O", 0.3228, 0.456, 0.3993], ["Zn", 0.6622, 0.5869, 0.4289], ["O", 0.4277, 0.6892, 0.3281], ["Zn", 0.0178, 0.3058, 0.8788], ["Zn", 0.5842, 0.7624, 0.7828], ["O", 0.823, 0.595, 0.0654], ["O", 0.4879, 0.4376, 0.2553], ["O", 0.3867, 0.2358, 0.5385], ["O", 0.4282, 0.179, 0.1523], ["Zn", 0.3213, 0.1115, 0.2588], ["Zn", 0.3623, 0.0979, 0.0384], ["Zn", 0.1558, 0.201, 0.0235], ["Zn", 0.7752, 0.7836, 0.6125]]}, "structure_after_r2scan": {"lattice_angstrom": [[12.605, 0.168, 0.007], [0.168, 12.424, -0.33], [0.007, -0.33, 12.572]], "sites_fractional": [["O", 0.6686, 0.0777, 0.2195], ["Zn", 0.439, 0.5408, 0.3573], ["O", 0.2562, 0.2305, 0.3451], ["O", 0.8831, 0.2651, 0.2686], ["O", 0.4084, 0.8077, 0.1246], ["Zn", 0.6999, 0.3734, 0.5651], ["Zn", 0.0929, 0.544, 0.8373], ["Zn", 0.425, 0.7278, 0.4825], ["Zn", 0.6899, 0.9248, 0.1864], ["O", 0.1138, 0.466, 0.5633], ["Zn", 0.6335, 0.6907, 0.9916], ["Zn", 0.2274, 0.4679, 0.0036], ["O", 0.4931, 0.3784, 0.0253], ["Zn", 0.7531, 0.5607, 0.1809], ["Zn", 0.9622, 0.5187, 0.023], ["O", 0.7862, 0.9773, 0.8381], ["O", 0.9935, 0.9714, 0.1048], ["O", 0.3048, 0.2292, 0.9676], ["Mg", 0.3347, 0.9649, 0.4337], ["O", 0.9745, 0.3667, 0.0229], ["Zn", 0.8195, 0.4008, 0.3249], ["Mg", 0.7712, 0.8626, 0.9379], ["Zn", 0.954, 0.1733, 0.3887], ["Zn", 0.128, 0.0382, 0.8021], ["O", 0.6997, 0.4328, 0.4263], ["O", 0.0658, 0.408, 0.2803], ["Zn", 0.5311, 0.9391, 0.614], ["O", 0.2753, 0.6407, 0.1729], ["O", 0.2756, 0.0781, 0.7658], ["Zn", 0.4269, 0.3142, 0.9142], ["Zn", 0.8917, 0.4418, 0.7356], ["Zn", 0.223, 0.5381, 0.4947], ["O", 0.4311, 0.698, 0.7122], ["O", 0.4998, 0.7352, 0.9155], ["O", 0.1562, 0.6707, 0.7841], ["Zn", 0.0416, 0.395, 0.4405], ["O", 0.9022, 0.7864, 0.98], ["O", 0.1934, 0.8609, 0.6885], ["Zn", 0.941, 0.8652, 0.5308], ["O", 0.9187, 0.8188, 0.6751], ["O", 0.6544, 0.863, 0.0459], ["Zn", 0.1445, 0.9636, 0.5962], ["O", 0.0755, 0.8574, 0.4781], ["Zn", 0.4028, 0.6505, 0.0731], ["Zn", 0.4041, 0.3417, 0.147], ["O", 0.5628, 0.622, 0.1035], ["Zn", 0.5798, 0.4638, 0.1162], ["Zn", 0.2432, 0.5211, 0.2622], ["O", 0.4425, 0.8798, 0.505], ["Mg", 0.2895, 0.8983, 0.0695], ["Zn", 0.0316, 0.1971, 0.6382], ["O", 0.2473, 0.8609, 0.3473], ["O", 0.2473, 0.0364, 0.1389], ["O", 0.1041, 0.1772, 0.8836], ["O", 0.7664, 0.6829, 0.5062], ["O", 0.0176, 0.0431, 0.3123], ["Zn", 0.0305, 0.8758, 0.9886], ["O", 0.8246, 0.8422, 0.2322], ["Zn", 0.5409, 0.9451, 0.3931], ["O", 0.1523, 0.6056, 0.3681], ["Zn", 0.8882, 0.7365, 0.1253], ["O", 0.3906, 0.2768, 0.7746], ["Mg", 0.2348, 0.2431, 0.8197], ["O", 0.26, 0.4072, 0.1419], ["Zn", 0.2122, 0.6914, 0.9258], ["Zn", 0.7471, 0.0346, 0.4777], ["Zn", 0.9171, 0.9667, 0.7608], ["Zn", 0.5306, 0.1311, 0.2625], ["O", 0.9376, 0.5391, 0.8474], ["O", 0.9193, 0.4964, 0.4016], ["Zn", 0.6556, 0.9888, 0.7809], ["O", 0.1662, 0.401, 0.8478], ["O", 0.6969, 0.6482, 0.2962], ["Zn", 0.5038, 0.8674, 0.017], ["Zn", 0.7559, 0.7864, 0.367], ["Zn", 0.1852, 0.3135, 0.2425], ["O", 0.8006, 0.8922, 0.4864], ["O", 0.0468, 0.2446, 0.486], ["Zn", 0.3914, 0.0114, 0.8297], ["Zn", 0.9304, 0.9415, 0.2354], ["O", 0.4274, 0.0319, 0.3316], ["Zn", 0.1252, 0.9619, 0.3772], ["O", 0.0421, 0.9224, 0.8468], ["Zn", 0.7694, 0.168, 0.2748], ["O", 0.1891, 0.2409, 0.6558], ["Zn", 0.5016, 0.3453, 0.7065], ["Zn", 0.0173, 0.5651, 0.3028], ["Zn", 0.537, 0.1834, 0.5116], ["Zn", 0.1798, 0.7462, 0.4325], ["Zn", 0.8492, 0.6557, 0.8988], ["O", 0.0998, 0.2147, 0.1518], ["O", 0.7101, 0.4153, 0.201], ["O", 0.5168, 0.0229, 0.7492], ["O", 0.6208, 0.8533, 0.3028], ["Zn", 0.6056, 0.3708, 0.3155], ["O", 0.5314, 0.2533, 0.3713], ["O", 0.1725, 0.8046, 0.0279], ["O", 0.3948, 0.9715, 0.9731], ["O", 0.5196, 0.5919, 0.4928], ["O", 0.8068, 0.1533, 0.425], ["O", 0.6389, 0.8455, 0.684], ["Mg", 0.2064, 0.2019, 0.4928], ["Zn", 0.1316, 0.3862, 0.6848], ["O", 0.327, 0.5832, 0.9511], ["Zn", 0.3388, 0.1651, 0.6605], ["Zn", 0.9785, 0.3186, 0.1637], ["Zn", 0.429, 0.6034, 0.8417], ["Zn", 0.4962, 0.5703, 0.6333], ["Zn", 0.8476, 0.5547, 0.5234], ["O", 0.6034, 0.2813, 0.6157], ["O", 0.1068, 0.5746, 0.0006], ["Zn", 0.3296, 0.7677, 0.2542], ["O", 0.9847, 0.3203, 0.7352], ["Zn", 0.3831, 0.307, 0.4028], ["O", 0.599, 0.0381, 0.5115], ["O", 0.2099, 0.0436, 0.4889], ["O", 0.7148, 0.7212, 0.8681], ["O", 0.0043, 0.6698, 0.1988], ["Zn", 0.285, 0.7393, 0.6791], ["O", 0.0196, 0.0473, 0.6694], ["O", 0.7965, 0.4694, 0.6308], ["O", 0.2856, 0.6793, 0.5308], ["Zn", 0.1336, 0.6843, 0.1252], ["O", 0.5045, 0.4925, 0.754], ["Zn", 0.0948, 0.0624, 0.167], ["Mg", 0.0669, 0.7967, 0.7448], ["Mg", 0.5647, 0.7194, 0.2391], ["O", 0.3214, 0.4535, 0.3958], ["Zn", 0.6604, 0.5906, 0.432], ["O", 0.4424, 0.6918, 0.3273], ["Zn", 0.02, 0.3116, 0.886], ["Zn", 0.5702, 0.7593, 0.7826], ["O", 0.828, 0.5974, 0.0598], ["O", 0.4882, 0.4414, 0.2439], ["O", 0.3807, 0.2086, 0.5279], ["O", 0.4229, 0.1878, 0.1669], ["Zn", 0.3159, 0.1109, 0.2589], ["Zn", 0.365, 0.1114, 0.0455], ["Zn", 0.1637, 0.2065, 0.02], ["Zn", 0.7695, 0.7934, 0.6209]]}, "run_times": ["r²SCAN and HSE06 on the channel's crystal in our DFT code (4 atoms): 11 s on 16 vCPUs (Intel Xeon).", "melt, quench and vibrations of the glass with PET-MAD, 6 runs (140 atoms): 2,231 to 3,985 s each on 4 vCPUs (AMD EPYC).", "r²SCAN relaxation of the glass in our DFT code, 6 runs (140 atoms): 378 to 1,699 s each on 16 vCPUs (Intel Xeon).", "levels of the glass in our DFT code, once with HSE06 and twice with dielectric-dependent PBE0, 6 runs (140 atoms): 658 to 1,449 s each on 16 vCPUs (Intel Xeon).", "melt and quench of the insulator on the channel with PET-MAD, 10 runs (323 atoms): 1,175 to 2,957 s each on 16 vCPUs (AMD EPYC, Intel Xeon).", "r²SCAN relaxation of the stack in our DFT code, 10 runs (413 atoms): 501 to 1,701 s each on 16 vCPUs (Intel Xeon)."]}